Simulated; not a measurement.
{"formula": "BaMnF6", "space_group": "R-3m", "property": "phonon spectrum", "method": {"name": "harmonic phonons by finite displacements in r²SCAN+U", "program": "Our DFT code for the forces and phonopy 4.13 for the interpolation, with our own scripts for the force constants and sums", "known_error": "In our tests of r²SCAN, 11 of 136 crystals with a measured structure had an imaginary mode, and in 7 crystals whose lowest mode was at 20i to 73i cm⁻¹, VASP's lay within 9 cm⁻¹ of it."}, "notes": ["The force constants are from frozen waves at 6 distinct wavevectors, on a superlattice that is at least 12 Å across.", "The LO–TO splitting is from Born charges and ε∞ found by perturbation theory in our DFT code with PBEsol+U, on the crystal as relaxed in PBEsol+U, with a U of 3.9 eV on Mn, so the longitudinal modes and the highest frequency are less sure than the rest.", "The optical frequencies at Γ are without the shift of the longitudinal modes.", "The zone's boundary is listed only where a wave doubles the cell.", "The dispersion's lines are in the reciprocal axes of the conventional cell, and run from Γ up to the wave that doubles the primitive cell. A point with * is interpolated, which is least sure for the lowest branches, and can make a real mode imaginary. At ζ = 0 the longitudinal modes have their shift for that direction.", "A negative frequency is an imaginary one.", "Wavevectors q are in the reciprocal axes of the conventional cell. After ≡ comes the shortest equivalent one.", "The remaining notes are on the crystal's structure and ground state.", "In our tests on five chlorides and bromides, the gap in r²SCAN with a U was up to 1.5 eV too narrow. We have tested no fluoride, whose gap may be several eV too narrow.", "r²SCAN+U can choose the wrong magnetic order, or give one to a crystal that really has none."], "caution": "Some of these results are doubtful; see the notes after them.", "structure": {"cell": {"a": 7.348, "c": 7.07}, "sites": [["Ba", "3a", 0, 0, 0], ["Mn", "3b", 0, 0, 0.5], ["F", "18h", 0.114, 0.886, 0.6533]], "relaxed_in": "r²SCAN+U (U = 1.7 eV on Mn)", "starting_structure": "a calculated one, made by putting other elements into a structure from the Materials Project or the Crystallography Open Database and relaxing it with the learned potential PET-OMat"}, "values": {"has_imaginary_modes": true, "most_imaginary_frequency_cm-1": -37, "most_imaginary_at": "Γ", "highest_frequency_cm-1": 695, "optical_frequencies_at_gamma_cm-1": [-37, 102, 102, 130, 135, 135, 243, 243, 243, 305, 305, 306, 308, 308, 355, 514, 514, 599, 599, 599, 612], "highest_longitudinal_frequency_at_gamma_cm-1": 686, "frequencies_at_zone_boundary_cm-1": {"q = (0, 1/2, 1)": [56, 71, 84, 96, 100, 125, 130, 133, 134, 197, 238, 240, 279, 307, 311, 321, 333, 364, 500, 534, 586, 606, 632, 645], "q = (1/2, 0, 1/2)": [61, 74, 82, 83, 103, 110, 134, 135, 135, 217, 244, 250, 287, 306, 310, 311, 324, 366, 505, 506, 600, 606, 607, 695], "q = (0, 0, 3/2) ≡ (0, 1, 1/2)": [96, 96, 100, 102, 102, 109, 126, 126, 155, 175, 237, 237, 283, 283, 310, 324, 324, 386, 526, 526, 600, 600, 605, 625]}, "dispersion_cm-1": {"(ζ, 0, 0)": {"ζ = 0": [-37, 0, 0, 0, 102, 130, 135, 135, 156, 243, 243, 245, 305, 305, 306, 308, 310, 355, 514, 514, 599, 599, 612, 680], "ζ = 3/8*": [37, 46, 68, 79, 91, 115, 136, 137, 141, 224, 242, 243, 293, 297, 312, 320, 321, 359, 505, 515, 596, 607, 615, 670], "ζ = 3/4*": [57, 75, 86, 88, 109, 113, 126, 135, 135, 205, 239, 240, 285, 293, 320, 323, 327, 365, 504, 513, 601, 605, 633, 647], "ζ = 9/8*": [60, 77, 77, 96, 105, 115, 131, 132, 134, 205, 239, 239, 284, 292, 321, 322, 327, 366, 504, 512, 605, 608, 629, 647], "ζ = 3/2": [56, 71, 84, 96, 100, 125, 130, 133, 134, 197, 238, 240, 279, 307, 311, 321, 333, 364, 500, 534, 586, 606, 632, 645]}, "(ζ, ζ, 0)": {"ζ = 0": [-37, 0, 0, 0, 102, 130, 135, 135, 156, 243, 243, 245, 305, 305, 306, 308, 310, 355, 514, 514, 599, 599, 612, 680], "ζ = 1/6*": [28, 35, 50, 65, 95, 124, 130, 135, 150, 231, 243, 243, 293, 303, 310, 315, 321, 357, 505, 516, 596, 609, 610, 674], "ζ = 1/4*": [41, 49, 79, 89, 91, 114, 125, 136, 144, 219, 242, 242, 286, 304, 314, 315, 326, 360, 500, 520, 593, 607, 618, 667], "ζ = 1/3*": [49, 60, 87, 97, 102, 113, 119, 136, 139, 208, 240, 241, 282, 305, 314, 318, 330, 362, 499, 526, 590, 606, 625, 658], "ζ = 1/2": [56, 71, 84, 96, 100, 125, 130, 133, 134, 197, 238, 240, 279, 307, 311, 321, 333, 364, 500, 534, 586, 606, 632, 645]}, "(0, 0, ζ)": {"ζ = 0": [-37, 0, 0, 0, 102, 102, 135, 135, 190, 243, 243, 243, 305, 305, 306, 308, 308, 360, 514, 514, 599, 599, 612, 686], "ζ = 3/8*": [29, 37, 37, 85, 106, 106, 131, 131, 161, 237, 247, 247, 300, 300, 304, 314, 314, 363, 504, 504, 613, 615, 615, 683], "ζ = 3/4": [57, 57, 84, 95, 108, 108, 128, 128, 133, 222, 243, 243, 292, 292, 315, 322, 322, 364, 502, 502, 605, 625, 625, 669], "ζ = 9/8*": [62, 83, 83, 101, 101, 126, 129, 132, 132, 198, 237, 237, 286, 286, 319, 325, 325, 372, 512, 512, 606, 613, 613, 639], "ζ = 3/2": [96, 96, 100, 102, 102, 109, 126, 126, 155, 175, 237, 237, 283, 283, 310, 324, 324, 386, 526, 526, 600, 600, 605, 625]}}, "density_of_states": {"bin_width_cm-1": 40, "percent_of_modes": [1, 8, 16, 13, 1, 6, 6, 15, 6, 4, 0, 0, 7, 2, 3, 10, 3, 1], "percent_imaginary": 0.1}, "mean_frequency_cm-1": null, "zero_point_energy_meV_per_atom": null, "vibrational_entropy_J_per_K_mol_atoms": null, "isochoric_heat_capacity_J_per_K_mol_atoms": null}, "ground_state": {"method": "r²SCAN+U", "program": "our DFT code", "energy_above_hull_meV_per_atom": 0, "magnetic_order": "ferromagnetic", "kind_of_order_is_decided_in_this_method": false}, "notes_on_the_results": {"notes": ["There are imaginary modes at 1 of the 6 wavevectors that were calculated. The lowest calculated mode is 37i cm⁻¹ at Γ. It has 100% of its kinetic energy on F, and moves the atoms mostly perpendicular to c. F moves furthest. So the crystal would distort at 0 K, unless zero-point motion prevents it. Heat can make such a structure stable, which harmonic phonons can't show.", "The sums over the modes don't count as values, since they need every mode to be real. With every imaginary mode taken as a real one of the same size, the sums over the zone give a mean frequency of 293 cm⁻¹, a zero-point energy of 54.4 meV per atom, and at 298 K an entropy of 25.2 and a heat capacity of 20.5 J/(K·mol of atoms). The lowest gap in the spectrum runs from 250 to 279 cm⁻¹.", "The forces are those of its calculated ferromagnetic order at 0 K.", "The remaining notes are on the crystal's structure and ground state.", "Learned potentials relaxed some other structures of this formula and put them higher, and DFT didn't calculate them, so one may still be lower.", "The magnetic order is undecided, since the lowest states are too close to rank with confidence.", "The gap depends on the order: in r²SCAN+U and on the same k-points, another state, with opposed spins and no net moment, has a gap that is 0.19 eV wider."]}, "run_times": {"this_property": ["Our DFT code, r²SCAN+U single point, 9 runs (8 atoms, 128 k-points, spin-polarised): 10 to 30 s each on 4 vCPUs (AMD EPYC), summing to 3.9 min.", "Our DFT code, r²SCAN+U single point, 30 runs (spin-polarised): from 10 s (16 atoms, 4×4×4 k-mesh) to 32 s (32 atoms, 32 k-points) on 16 vCPUs, summing to 10 min.", "Our DFT code, PBEsol+U single point, 2 runs (8 atoms, spin-polarised): 7 s (100 k-points) and 7 s (325 k-points) on 4 vCPUs (AMD EPYC).", "Our DFT code, PBEsol+U relaxation (8 atoms, 100 k-points, spin-polarised, 6 steps): 12 s on 4 vCPUs (AMD EPYC).", "Our DFT code, PBEsol+U single point with band energies, 2 runs (8 atoms, 325 k-points, spin-polarised): 10 s (bands at 8 k-points) and 18 s (bands at 83 k-points) on 4 vCPUs (AMD EPYC).", "Our DFT code, PBEsol+U DFPT permittivity and Born charges with their ground state (8 atoms, 100 k-points, further k-points of its own for the field's response, spin-polarised): 16 s on 4 vCPUs (AMD EPYC).", "phonopy, phonon spectrum and thermal properties from given force constants (8 atoms): 2 s on 4 vCPUs (AMD EPYC).", "phonopy, phonon density of states from given force constants (8 atoms): 2 s on 4 vCPUs (AMD EPYC).", "phonopy, phonon dispersion from given force constants (8 atoms): 2 s on 4 vCPUs (AMD EPYC).", "Together these used 3.0 vCPU-hours."]}}